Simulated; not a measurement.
{"formula": "Ti3Ni20B6", "space_group": "Fm-3m", "property": "Bader charges", "method": {"name": "r²SCAN, with Bader's analysis of the density", "program": "our DFT code", "known_error": "In our tests on over 100 crystals, our DFT code's and VASP's mean charges of an element differed by 0.01 e in the median, and by about 0.3 e at most, in perchlorates, where our DFT code's match a calculation with all the electrons."}, "notes": ["Sites are numbered by element in the order of the structure's list, and are given only where an element's atoms differ by 0.05 e or more.", "A Bader charge is not an oxidation state: in a salt it's usually smaller, and in an alloy it also counts how the atoms share the space.", "Our own script averages the atoms' charges, and gives any maximum of the density on a bond between two like atoms of a non-metal or metalloid to those atoms.", "Electrons between the atoms, as in an electride, count as an atom's unless the density has a maximum there."], "structure": {"cell": {"a": 10.429}, "sites": [["Ti", "4a", 0, 0, 0], ["Ti", "8c", 0.25, 0.25, 0.25], ["Ni", "32f", 0.3829, 0.3829, 0.3829], ["Ni", "48h", 0, 0.1709, 0.1709], ["B", "24e", 0.2681, 0, 0]], "relaxed_in": "r²SCAN", "starting_structure": "a calculated one from the Materials Project"}, "values": {"mean_charges_e": {"Ti": 1.52, "Ni": -0.13, "B": -0.32}, "charges_of_unlike_sites_e": {"Ni1": -0.08, "Ni2": -0.17}, "mean_basin_volumes_Å3": {"Ti": 9.0, "Ni": 10.7, "B": 7.2}}, "ground_state": {"method": "r²SCAN", "program": "our DFT code", "energy_above_hull_meV_per_atom": 0, "magnetic_order": "none"}, "run_times": {"this_property": ["Our DFT code, r²SCAN single point with Bader charges (29 atoms, 7×7×7 k-mesh): 30 s on 16 vCPUs (AMD EPYC)."]}}